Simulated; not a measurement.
{"formula": "MoO(HSO4)(SO4)", "space_group": "P2_1/c", "property": "band gap", "method": {"name": "HSE06, without phonons or spin–orbit coupling", "program": "dft", "known_error": "In our one test on a magnet of a 4d or 5d metal HSE06's gap was about 2 eV wider than the measured one, and in 44 magnetic insulators of 3d metals it missed by 0.7 eV on average."}, "notes": ["Excitations within a partly filled d shell can absorb light far below this gap.", "An atomic sphere holds only a third to three quarters of a 4d or 5d ion's spin.", "Coordinates of k are in the reciprocal axes of the conventional cell.", "The remaining notes are on the crystal's structure and ground state.", "r²SCAN+U+rVV10 can choose the wrong magnetic order, or give one to a crystal that really has none.", "A U can give moments to a compound with one d electron that really has none, as it does the metal SrVO₃, and VO₂, whose ions really pair."], "caution": "Some of these results are doubtful; see the notes after them.", "structure": {"cell": {"a": 8.194, "b": 8.581, "c": 8.781, "beta": 91.48}, "sites": [["Mo", "4e", 0.253, 0.0113, 0.1735], ["H", "4e", 0.2502, 0.5114, 0.1564], ["S", "4e", 0.1688, 0.6848, 0.9925], ["S", "4e", 0.3601, 0.1721, 0.8528], ["O", "4e", 0.0092, 0.6645, 0.0487], ["O", "4e", 0.0719, 0.0906, 0.1493], ["O", "4e", 0.1831, 0.6527, 0.8267], ["O", "4e", 0.2154, 0.0996, 0.7859], ["O", "4e", 0.2353, 0.6533, 0.5068], ["O", "4e", 0.2957, 0.5818, 0.0736], ["O", "4e", 0.3497, 0.1538, 0.3387], ["O", "4e", 0.3751, 0.1458, 0.0224], ["O", "4e", 0.4899, 0.6158, 0.7155]], "relaxed_in": "r²SCAN+U+rVV10 (U = 2.7 eV on Mo)", "starting_structure": "a calculated one from the Open Quantum Materials Database"}, "values": {"band_gap_eV": 3.47, "gap_type": "direct", "valence_top_at": "zone-boundary point k = (0, 0, 0.5)", "conduction_bottom_at": "zone-boundary point k = (0, 0, 0.5)", "least_direct_gap_eV": 3.47, "sizes_of_the_largest_moments_within_atomic_spheres_μB": {"Mo": 0.41}}, "ground_state": {"method": "r²SCAN+U+rVV10", "program": "dft", "energy_above_hull_meV_per_atom": 0, "band_gap_eV": 3.21, "magnetic_order": "antiferromagnetic", "kind_of_order_is_decided_in_this_method": false}, "notes_on_the_results": {"notes": ["The conduction bands are as low at Γ, to within 0.01 eV.", "HSE06 can hold up moments and open a false gap in a compound of a 4d or 5d metal that is really a metal, as many ruthenates and molybdates are.", "The remaining notes are on the crystal's structure and ground state.", "The magnetic order is undecided, since the lowest states are too close to rank with confidence.", "The gap depends on the order: in r²SCAN+U+rVV10 and on the same k-points, another state, with a net moment of 0.5 μB per formula unit, has a gap that is 0.25 eV narrower.", "The gap in r²SCAN+U+rVV10 may be too narrow, but a U on Mo or W can also open a gap in a crystal that is really a metal."]}, "run_times": {"this_property": ["HSE06 single point with band energies, 2 runs (52 atoms, 12 k-points, bands at 7 k-points, spin-polarised): 92 to 93 s each on 32 vCPUs (AMD EPYC).", "PBEsol+U single point, 2 runs (52 atoms, 4 k-points, spin-polarised): 21 to 26 s each on 4 vCPUs (AMD EPYC).", "PBEsol+U search for the lowest filling of the orbitals (52 atoms, 4 k-points, spin-polarised, light settings): 36 s on 4 vCPUs (AMD EPYC).", "Together these used 1.7 vCPU-hours."]}}